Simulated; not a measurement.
{"formula": "Pd4GaBi", "space_group": "Pmna", "property": "relaxed structure and formation energy", "method": {"name": "r²SCAN", "program": "dft", "known_error": "On alloys and other crystals with few anions or none in our tests, it missed measured formation enthalpies by 0.05 eV per atom and volumes by 1.5% on average. Its competing phases and elements may have used any of our builds. Put on one zero, their energies agreed within 0.13 meV per atom in nine of ten, but about one magnetic run in fifty ended in another state."}, "notes": ["A learned potential took the relaxation's first steps, and DFT finished it. No distortion of lower symmetry was looked for, except any that an order of spins or orbitals brings, so the crystal may be unstable against one.", "The values with spin–orbit coupling rest on a further run, with no atom moved. All the others leave it out. In our tests on four compounds of Pb, formation energies lay 0.12 eV per atom below measured enthalpies on average without the coupling, and 0.03 below with it.", "The hull is built from a list of measured and predicted phases of these elements, in the same method. Most of those were relaxed by a learned potential and then loosely by DFT, which in a few left the potential's cell as it was.", "In our tests the cohesive energies of 22 transition metals missed by 0.4 eV per atom on average, and a compound carries its elements' errors in proportion.", "Without spin–orbit coupling, which lowers free atoms of Tl, Pb, Bi and Po, the cohesive energy is too high.", "The states at the Fermi level are averaged over about 0.1 eV.", "A label such as Pd1 counts that element's sites, in the structure's order.", "The formation energy is relative to fcc Pd (ferromagnetic in r²SCAN, unlike the real metal; the moments lower that metal by about 10 meV per Pd atom), α-Ga and rhombohedral Bi.", "Our list of phases has no other structure of this formula, so none was compared."], "values": {"formation_energy_eV_per_atom": -0.359, "energy_above_hull_meV_per_atom": 96, "cohesive_energy_eV_per_atom": 3.95, "band_gap_eV": 0.0, "states_at_fermi_level_per_eV_per_atom": 0.38, "unenhanced_sommerfeld_coefficient_mJ_per_K2_per_mol_of_atoms": 0.9, "density_g_per_cm3": 11.29, "volume_Å3_per_atom": 17.26, "magnetic_order": "none", "formation_energy_with_spin_orbit_eV_per_atom": -0.328, "band_gap_with_spin_orbit_eV": 0.0, "states_at_fermi_level_with_spin_orbit_per_eV_per_atom": 0.39, "dimensions_of_bonding": 3, "is_polar": false, "nearest_neighbours_Å": {"Pd–Ga": 2.51, "Pd–Bi": 2.79}, "neighbours": {"Pd1": "3 Ga (1 at 2.51 and 2 at 2.70 Å), 7 Pd at 2.75 to 3.07 Å and 1 Bi at 2.89 Å", "Pd2": "1 Ga at 2.52 Å, 4 Bi (1 at 2.79, 2 at 2.87 and 1 at 3.58 Å) and 7 Pd at 2.81 to 3.38 Å", "Ga": "8 Pd (2 at 2.51, 2 at 2.52 and 4 at 2.70 Å)", "Bi": "10 Pd (8 at 2.79 to 2.89 and 2 at 3.58 Å) and 4 Bi at 3.58 Å"}, "shortest_distances_of_other_pairs_Å": {"Ga–Ga": 3.58}, "lowest_mixture_of_other_formulas": [{"formula": "Pd2Ga", "space_group": "Pnma", "share_of_atoms": 0.5, "formation_energy_eV_per_atom": -0.645, "structure_is_from": "the Materials Project"}, {"formula": "Pd5Bi2", "space_group": "C2/m", "share_of_atoms": 0.389, "formation_energy_eV_per_atom": -0.256, "structure_is_from": "the Materials Project"}, {"formula": "PdBi", "space_group": "P6_3/mmc", "share_of_atoms": 0.111, "formation_energy_eV_per_atom": -0.298, "structure_is_from": "the Materials Project"}], "energy_above_that_mixture_meV_per_atom": 96}, "structure": {"cell": {"a": 4.636, "b": 8.199, "c": 5.45}, "sites": [["Pd", "4h", 0, 0.1536, 0.3985], ["Pd", "4h", 0, 0.3015, 0.9152], ["Ga", "2a", 0, 0, 0], ["Bi", "2c", 0.5, 0.5, 0]], "relaxed_in": "r²SCAN", "before_relaxation": {"source": "a calculated one from the Alexandria database", "space_group": "Pmna", "cell": {"a": 4.706, "b": 8.287, "c": 5.439}, "sites": [["Pd", "4h", 0, 0.1545, 0.4019], ["Pd", "4h", 0, 0.3032, 0.9184], ["Ga", "2a", 0, 0, 0], ["Bi", "2c", 0.5, 0.5, 0]]}}, "notes_on_the_results": {"notes": ["No lower state came from starting with parallel spins."]}, "run_times": {"relaxation_and_ground_state": ["The learned potential PET-MAD, first guess at the structure, which DFT may not use (12 atoms): 12 s on 4 vCPUs (Intel Xeon).", "r²SCAN single point, 4 runs (12 atoms): from 26 s (180 k-points, light settings) to 46 s (180 k-points, spin-polarised, light settings) on 4 vCPUs (Intel Xeon), summing to 2.3 min.", "r²SCAN single point (12 atoms, 432 k-points): 16 s on 16 vCPUs (Intel Xeon).", "r²SCAN relaxation (12 atoms, 180 k-points, 6 steps): 21 s on 16 vCPUs (Intel Xeon).", "r²SCAN single point with band energies (12 atoms, 224 k-points, bands at 205 k-points): 24 s on 16 vCPUs (Intel Xeon).", "r²SCAN single point with density of states (12 atoms, 108 k-points, 864-point k-mesh for the density of states): 15 s on 16 vCPUs (Intel Xeon).", "r²SCAN+SOC single point with density of states (12 atoms, 108 k-points, 864-point k-mesh for the density of states): 88 s on 16 vCPUs (Intel Xeon).", "Together these used 54 vCPU-minutes."]}}